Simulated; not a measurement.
{"material": "Cu(111) on ZrO₂(−111) (baddeleyite structure)", "family": "metal films on oxides and halides", "design": {"metal": "Cu(111)", "substrate": "ZrO2(-111)"}, "interface": "Cu(111) on ZrO₂(−111) (baddeleyite structure)", "metal_structure": "fcc", "model": "A clean film on a clean face, at 0 K. It is strained to a common cell with at least six of its atoms to a layer, and never to a smaller one or a multiple of that, even where the two lattices match, so it usually meets the face at many different sites. The work of adhesion is the work to part them, or twice the metal's surface energy if that is less. The contact angle follows from it by the Young–Dupré equation.", "method": "r²SCAN+rVV10 with PAW at 450 eV, in the DFT code. The learned potential PET-MAD searched for the face's reconstruction and the film's placing, and DFT relaxed the lowest that it found, with the ceramic's lower half held and the film's outer layers rigid. There is no dipole correction. Each material's crystal and surface energy, and an insulator's band edges, were calculated once beforehand, and aren't among this design's timed runs.", "check_against_measurements": {"summary": "The work of adhesion was compared with published wetting, mostly read at second hand (Harding 1970, Ogino 1973, Li 1992, Gladkikh 2015, and others). Nearly all is of liquid drops, whose works were divided by 0.78, the median ratio of the liquids' measured tensions to the calculated surface energies. On 46 pairs, changes were 0.73 J/m² off, against 0.84 for predicting none, but changes of substrate alone were no better than predicting none, and Fe, Co and Ni on silica came out about 1 J/m² too low. So the least change is supported only for a change of metal. A single contact angle, fitted to all pairs, does better, at 0.60. Pairs that reacted in the laboratory were left out, though some are allowed here, such as Ti on MgO. The angle was not scored, and the height and the barrier are unchecked. Three pairs that were found later, on Y₂O₃ and BaTiO₃, were missed by 0.4 to 0.6 J/m², and leave those figures nearly as they are. Only 16 of the listed crystals were compared, so the rest are unchecked, as are films of Sb, Bi and compounds.", "properties": {"work of adhesion": {"bar": "missed, with an error in a change of 0.73 J/m² where at most 0.45 was allowed, and 73% of signs right where 80% were needed", "least_change_taken_as_resolved": "0.8 J/m²"}}, "failed": {"a work of adhesion's change between two substrates": "an error in a change of 0.68 J/m², against a bar of 0.45 and 0.60 for predicting no change"}}, "work_of_adhesion_J_per_m2": 0.97, "work_to_part_J_per_m2": 0.97, "work_to_part_before_sides_relax_J_per_m2": 1.28, "work_to_part_by_PET_MAD_J_per_m2": 0.65, "contact_angle_degrees": 119, "metal_surface_energy_J_per_m2": 1.85, "ceramic_surface_energy_mean_of_both_faces_J_per_m2": 1.38, "first_layer_above_highest_ceramic_atom_angstrom": 1.72, "first_layer_to_nearest_ceramic_atom": {"Cu–O": {"least_angstrom": 1.91, "mean_angstrom": 2.61}, "Cu–Zr": {"least_angstrom": 2.85, "mean_angstrom": 3.24}}, "in_the_top_angstrom_of_a_cell_of_the_bare_face": "4 O and 1 Zr", "area_angstrom2": 88.7, "film_principal_strains": [0.0149, -0.0637], "angle_as_laid_between_film_shortest_in_plane_bond_and_face_shortest_repeat_degrees": 17.9, "k_mesh": [4, 2, 1], "electron_barrier_with_HSE06_edges_eV": 1.63, "ceramic_HSE06_gap_on_its_mesh_eV": 5.23, "barrier_range_over_the_middle_atoms_eV": 0.71, "barrier_definition": "The bulk's HSE06 conduction edge, lined up on the electrostatic potential at the slab's middle atoms, less the slab's r²SCAN+rVV10 Fermi level. The range is the span of those atoms' line-ups. That span is between single sites of a thin, relaxed slab, and isn't the mean's error. In 173 test designs the innermost atoms alone moved the mean by at most about 0.25 eV.", "bulk_HSE06_and_r2SCAN_edges_seconds_on_16_CPUs": 103, "crystals": ["ZrO₂ is indexed in P21/c, with a = 5.131 Å, b = 5.232 Å, c = 5.290 Å, β = 99.2°, as DFT relaxed it."], "structure_relaxed_by_PET_MAD": {"cell_angstrom": [[6.755, 0.0, 0.0], [-0.245, 13.131, 0.0], [0.0, 0.0, 27.787]], "elements": ["O", "O", "O", "O", "O", "O", "Zr", "Zr", "O", "O", "Zr", "Zr", "Zr", "Zr", "O", "O", "Zr", "Zr", "O", "O", "O", "O", "O", "O", "O", "O", "O", "O", "O", "O", "Zr", "Zr", "O", "O", "Zr", "Zr", "Zr", "Zr", "O", "O", "Zr", "Zr", "O", "O", "O", "O", "O", "O", "O", "O", "O", "O", "O", "O", "Zr", "Zr", "O", "O", "Zr", "Zr", "Zr", "Zr", "O", "O", "Zr", "Zr", "O", "O", "O", "O", "O", "O", "Cu", "Cu", "Cu", "Cu", "Cu", "Cu", "Cu", "Cu", "Cu", "Cu", "Cu", "Cu", "Cu", "Cu", "Cu", "Cu", "Cu", "Cu", "Cu", "Cu", "Cu", "Cu", "Cu", "Cu", "Cu", "Cu", "Cu", "Cu", "Cu", "Cu", "Cu", "Cu", "Cu", "Cu", "Cu", "Cu", "Cu", "Cu", "Cu", "Cu", "Cu", "Cu", "Cu", "Cu", "Cu", "Cu", "Cu", "Cu", "Cu", "Cu", "Cu", "Cu", "Cu", "Cu", "Cu", "Cu", "Cu", "Cu", "Cu", "Cu", "Cu", "Cu", "Cu", "Cu", "Cu", "Cu", "Cu", "Cu"], "positions_angstrom": [[1.728, 1.572, 5.5], [4.982, 8.137, 5.5], [4.702, 2.448, 5.938], [1.202, 9.013, 5.938], [3.224, 5.801, 6.017], [6.479, 12.367, 6.017], [6.711, 1.498, 6.373], [3.211, 8.064, 6.373], [0.113, 3.634, 6.358], [3.368, 10.199, 6.358], [4.855, 4.407, 6.643], [1.355, 10.973, 6.643], [1.436, 5.115, 6.913], [4.691, 11.681, 6.913], [6.225, 6.0, 6.698], [2.725, 12.566, 6.698], [3.099, 1.501, 6.938], [6.354, 8.067, 6.938], [2.896, 3.671, 7.44], [6.15, 10.236, 7.44], [5.1, 0.525, 7.634], [1.6, 7.091, 7.634], [1.13, 1.45, 7.989], [4.385, 8.015, 7.989], [5.102, 4.09, 8.623], [1.602, 10.656, 8.623], [1.15, 4.805, 9.0], [4.405, 11.371, 9.0], [3.37, 1.708, 9.226], [-0.13, 8.273, 9.226], [3.125, 3.917, 9.546], [6.38, 10.483, 9.546], [3.343, 5.962, 9.634], [-0.157, 12.528, 9.634], [4.875, 0.29, 9.808], [1.375, 6.855, 9.808], [1.389, 0.954, 9.969], [4.644, 7.52, 9.969], [6.188, 1.861, 10.146], [2.681, 8.418, 10.147], [6.384, 3.885, 10.248], [2.891, 10.451, 10.225], [6.162, 6.1, 10.576], [2.665, 12.667, 10.562], [1.623, 2.998, 10.831], [4.876, 9.55, 10.805], [4.44, 3.755, 11.175], [0.948, 10.333, 11.137], [1.616, 6.405, 11.842], [4.88, 12.98, 11.81], [1.161, 0.704, 12.184], [4.387, 7.276, 12.19], [6.631, 4.128, 12.408], [3.139, 10.692, 12.362], [6.375, 6.346, 12.722], [2.893, 12.898, 12.714], [3.298, 1.821, 13.011], [6.552, 8.381, 12.918], [1.335, 2.697, 12.964], [4.589, 9.279, 12.946], [4.657, 3.389, 13.175], [1.161, 9.944, 13.121], [2.665, 4.252, 13.346], [5.936, 10.79, 13.273], [2.868, 6.334, 13.443], [6.134, 12.858, 13.409], [6.166, 1.919, 13.693], [2.661, 8.54, 13.702], [4.859, 5.416, 13.853], [1.383, 11.932, 13.842], [0.927, 6.279, 14.345], [4.223, 12.712, 14.245], [5.844, 14.577, 15.835], [7.771, 16.061, 16.109], [7.31, 18.355, 16.034], [6.863, 20.7, 15.941], [6.387, 23.003, 16.022], [6.248, 12.235, 16.26], [10.135, 15.304, 16.081], [9.684, 17.579, 16.097], [9.314, 19.922, 16.259], [8.872, 22.213, 15.816], [8.314, 24.557, 15.895], [8.178, 13.766, 16.076], [5.347, 16.832, 16.178], [4.837, 19.121, 15.915], [11.243, 21.458, 16.031], [10.794, 23.769, 16.073], [10.597, 12.986, 16.096], [5.186, 13.192, 18.181], [7.13, 14.713, 18.129], [6.74, 17.057, 18.164], [6.265, 19.362, 18.066], [5.863, 21.676, 18.12], [5.395, 23.984, 18.185], [9.565, 13.949, 18.142], [9.124, 16.265, 18.187], [8.662, 18.584, 18.184], [8.216, 20.923, 18.153], [7.824, 23.228, 18.004], [7.644, 12.401, 18.197], [4.77, 15.488, 18.134], [11.074, 17.829, 18.163], [10.681, 20.14, 18.187], [10.177, 22.442, 18.104], [9.745, 24.766, 18.102], [4.625, 11.857, 20.231], [6.583, 13.402, 20.231], [6.142, 15.719, 20.231], [5.702, 18.037, 20.231], [5.261, 20.354, 20.231], [4.82, 22.671, 20.231], [8.981, 12.63, 20.231], [8.54, 14.947, 20.231], [8.1, 17.264, 20.231], [7.659, 19.582, 20.231], [7.219, 21.899, 20.231], [6.778, 24.216, 20.231], [10.939, 14.174, 20.231], [10.498, 16.492, 20.231], [10.058, 18.809, 20.231], [9.617, 21.126, 20.231], [9.176, 23.444, 20.231], [5.636, 14.432, 22.287], [7.594, 15.977, 22.287], [7.154, 18.294, 22.287], [6.713, 20.611, 22.287], [6.272, 22.929, 22.287], [6.077, 12.115, 22.287], [9.992, 15.204, 22.287], [9.552, 17.522, 22.287], [9.111, 19.839, 22.287], [8.671, 22.156, 22.287], [8.23, 24.474, 22.287], [8.035, 13.66, 22.287], [5.196, 16.749, 22.287], [4.755, 19.066, 22.287], [11.069, 21.384, 22.287], [10.628, 23.701, 22.287], [10.433, 12.887, 22.287]]}, "structure_relaxed_by_DFT": {"cell_angstrom": [[6.755, 0.0, 0.0], [-0.245, 13.131, 0.0], [0.0, 0.0, 27.787]], "elements": ["O", "O", "O", "O", "O", "O", "Zr", "Zr", "O", "O", "Zr", "Zr", "Zr", "Zr", "O", "O", "Zr", "Zr", "O", "O", "O", "O", "O", "O", "O", "O", "O", "O", "O", "O", "Zr", "Zr", "O", "O", "Zr", "Zr", "Zr", "Zr", "O", "O", "Zr", "Zr", "O", "O", "O", "O", "O", "O", "O", "O", "O", "O", "O", "O", "Zr", "Zr", "O", "O", "Zr", "Zr", "Zr", "Zr", "O", "O", "Zr", "Zr", "O", "O", "O", "O", "O", "O", "Cu", "Cu", "Cu", "Cu", "Cu", "Cu", "Cu", "Cu", "Cu", "Cu", "Cu", "Cu", "Cu", "Cu", "Cu", "Cu", "Cu", "Cu", "Cu", "Cu", "Cu", "Cu", "Cu", "Cu", "Cu", "Cu", "Cu", "Cu", "Cu", "Cu", "Cu", "Cu", "Cu", "Cu", "Cu", "Cu", "Cu", "Cu", "Cu", "Cu", "Cu", "Cu", "Cu", "Cu", "Cu", "Cu", "Cu", "Cu", "Cu", "Cu", "Cu", "Cu", "Cu", "Cu", "Cu", "Cu", "Cu", "Cu", "Cu", "Cu", "Cu", "Cu", "Cu", "Cu", "Cu", "Cu", "Cu", "Cu"], "positions_angstrom": [[1.728, 1.572, 5.5], [4.982, 8.137, 5.5], [4.702, 2.448, 5.938], [1.202, 9.013, 5.938], [3.224, 5.801, 6.017], [6.479, 12.367, 6.017], [6.711, 1.498, 6.373], [3.211, 8.064, 6.373], [0.113, 3.634, 6.358], [3.368, 10.199, 6.358], [4.855, 4.407, 6.643], [1.355, 10.973, 6.643], [1.436, 5.115, 6.913], [4.691, 11.681, 6.913], [6.225, 6.0, 6.698], [2.725, 12.566, 6.698], [3.099, 1.501, 6.938], [6.354, 8.067, 6.938], [2.896, 3.671, 7.44], [6.15, 10.236, 7.44], [5.1, 0.525, 7.634], [1.6, 7.091, 7.634], [1.13, 1.45, 7.989], [4.385, 8.015, 7.989], [5.102, 4.09, 8.623], [1.602, 10.656, 8.623], [1.15, 4.805, 9.0], [4.405, 11.371, 9.0], [3.37, 1.708, 9.226], [-0.13, 8.273, 9.226], [3.125, 3.917, 9.546], [6.38, 10.483, 9.546], [3.343, 5.962, 9.634], [-0.157, 12.528, 9.634], [4.875, 0.29, 9.808], [1.375, 6.855, 9.808], [1.389, 0.954, 9.969], [4.644, 7.52, 9.969], [6.18, 1.862, 10.128], [2.675, 8.421, 10.132], [6.384, 3.886, 10.254], [2.889, 10.453, 10.235], [6.157, 6.097, 10.555], [2.66, 12.665, 10.542], [1.618, 2.999, 10.803], [4.87, 9.556, 10.782], [4.436, 3.756, 11.157], [0.942, 10.341, 11.13], [1.615, 6.385, 11.81], [4.879, 12.958, 11.783], [1.166, 0.71, 12.163], [4.396, 7.274, 12.166], [6.636, 4.126, 12.392], [3.146, 10.691, 12.351], [6.385, 6.347, 12.717], [2.898, 12.9, 12.709], [3.305, 1.824, 12.973], [6.565, 8.386, 12.863], [1.339, 2.702, 12.967], [4.597, 9.276, 12.942], [4.669, 3.38, 13.165], [1.178, 9.937, 13.123], [2.661, 4.248, 13.332], [5.933, 10.782, 13.294], [2.881, 6.324, 13.407], [6.146, 12.854, 13.382], [6.167, 1.915, 13.659], [2.675, 8.533, 13.671], [4.861, 5.406, 13.821], [1.38, 11.936, 13.813], [0.942, 6.302, 14.312], [4.231, 12.729, 14.213], [5.821, 14.554, 15.864], [7.761, 16.046, 16.081], [7.3, 18.342, 15.997], [6.842, 20.69, 15.927], [6.385, 22.997, 16.022], [6.237, 12.218, 16.23], [10.126, 15.293, 16.051], [9.672, 17.569, 16.066], [9.292, 19.913, 16.223], [8.837, 22.219, 15.874], [8.319, 24.549, 15.909], [8.168, 13.754, 16.074], [5.336, 16.827, 16.144], [4.824, 19.12, 15.912], [11.225, 21.457, 16.03], [10.786, 23.764, 16.056], [10.587, 12.976, 16.06], [5.179, 13.19, 18.15], [7.122, 14.714, 18.12], [6.728, 17.054, 18.129], [6.256, 19.356, 18.038], [5.851, 21.668, 18.11], [5.382, 23.981, 18.161], [9.556, 13.947, 18.117], [9.109, 16.263, 18.161], [8.656, 18.58, 18.155], [8.206, 20.914, 18.119], [7.805, 23.225, 18.032], [7.625, 12.4, 18.169], [4.758, 15.487, 18.111], [11.059, 17.822, 18.138], [10.664, 20.136, 18.154], [10.169, 22.438, 18.101], [9.736, 24.765, 18.076], [4.606, 11.847, 20.204], [6.564, 13.392, 20.204], [6.124, 15.709, 20.204], [5.683, 18.026, 20.204], [5.242, 20.343, 20.204], [4.802, 22.661, 20.204], [8.962, 12.619, 20.204], [8.522, 14.936, 20.204], [8.081, 17.254, 20.204], [7.641, 19.571, 20.204], [7.2, 21.888, 20.204], [6.76, 24.206, 20.204], [10.92, 14.164, 20.204], [10.48, 16.481, 20.204], [10.039, 18.799, 20.204], [9.598, 21.116, 20.204], [9.158, 23.433, 20.204], [5.618, 14.421, 22.26], [7.576, 15.966, 22.26], [7.135, 18.284, 22.26], [6.694, 20.601, 22.26], [6.254, 22.918, 22.26], [6.058, 12.104, 22.26], [9.974, 15.194, 22.26], [9.533, 17.511, 22.26], [9.093, 19.828, 22.26], [8.652, 22.146, 22.26], [8.212, 24.463, 22.26], [8.016, 13.649, 22.26], [5.177, 16.739, 22.26], [4.737, 19.056, 22.26], [11.05, 21.373, 22.26], [10.61, 23.691, 22.26], [10.415, 12.876, 22.26]]}, "run_times": ["search of a film's placings with PET-MAD (140 atoms): 134 s on 16 vCPUs (AMD EPYC).", "r²SCAN+rVV10 relaxation of a slab, 5 runs (68 to 140 atoms): 59 to 939 s each on 16 vCPUs (AMD EPYC, Intel Xeon).", "r²SCAN+rVV10 levels of a slab (140 atoms): 102 s on 16 vCPUs (AMD EPYC)."]}